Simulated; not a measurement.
{"formula": "InAl2Sb3", "space_group": "Cc", "property": "dielectric response", "method": {"name": "r²SCAN perturbation theory for the field, and r²SCAN+rVV10 finite displacements for the vibrations, at 0 K", "program": "dft", "known_error": "In our tests against measurements, in r²SCAN, electronic permittivities of main-group and closed-shell compounds were typically 4% too high (65 crystals), and static ones under 20 were 4% off (85, mostly measured at room temperature)."}, "notes": ["In our tests on crystals that have gaps under 1.5 eV and no Pb or Bi, the electronic permittivity was up to 40% off.", "The indices and the reflectance, at normal incidence, hold well below the gap and above the vibrations, and the polarisability is by Clausius and Mossotti's relation. A single permittivity is a mean over directions, and the single index and the reflectance follow from the mean electronic permittivity. The principal indices are listed lowest first, and the birefringence is their spread.", "Tensors have x along a and y in the plane of a and b, and a Born tensor is that of the atom at its site's listed position, with a row for each direction of the field. An element's sites are numbered in the structure's order.", "The listed frequencies are harmonic, at Γ and transverse, with each degenerate set given once. Stability away from Γ wasn't calculated.", "The static permittivity is for a cell that keeps its shape, so it leaves out any part from a piezoelectric strain.", "The values leave out spin–orbit coupling.", "The remaining notes are on the crystal's structure and ground state.", "The gap in r²SCAN+rVV10 is typically 20 to 30% too narrow, by our tests.", "With spin–orbit coupling a gap in r²SCAN+rVV10 is usually too narrow, so it needn't be nearer the real one than the gap without."], "caution": "Some of these results are doubtful; see the notes after them.", "values": {"static_permittivity": 12.9, "electronic_permittivity": 11.3, "ionic_permittivity": 1.59, "refractive_index": 3.36, "principal_refractive_indices": [3.349, 3.363, 3.373], "birefringence": 0.024, "reflectance_below_the_gap": 0.293, "electronic_polarisability_Å3_per_formula_unit": 34.2, "static_permittivity_tensor": [[12.9, 0, 0.1], [0, 12.9, 0], [0.1, 0, 12.9]], "electronic_permittivity_tensor": [[11.3, 0, 0.1], [0, 11.3, 0], [0.1, 0, 11.3]], "born_charges_e": [{"site": "In", "mean": 2.2, "tensor": [[2.2, -0.02, 0.02], [-0.02, 2.22, -0.11], [0, 0.13, 2.2]]}, {"site": "Al1", "mean": 1.86, "tensor": [[1.85, 0.13, 0.03], [-0.2, 1.87, -0.13], [0.03, 0.18, 1.86]]}, {"site": "Al2", "mean": 1.84, "tensor": [[1.87, 0.17, -0.03], [-0.16, 1.82, -0.03], [-0.01, 0.04, 1.83]]}, {"site": "Sb1", "mean": -1.97, "tensor": [[-1.85, 0.01, 0.1], [0.02, -2.03, 0], [0.04, 0, -2.03]]}, {"site": "Sb2", "mean": -1.95, "tensor": [[-1.97, 0.11, -0.06], [0.13, -1.88, -0.03], [-0.03, -0.07, -2.01]]}, {"site": "Sb3", "mean": -1.99, "tensor": [[-2.09, 0.11, -0.07], [0.12, -2.0, -0.09], [-0.03, -0.08, -1.86]]}], "infrared_active_frequencies_cm-1": [42, 43, 54, 59, 67, 72, 81, 83, 90, 92, 132, 134, 140, 141, 147, 169, 170, 173, 173, 176, 179, 290, 293, 294, 294, 298, 305, 307, 309, 309, 311, 313, 320], "permittivity_that_each_adds": [0.0, 0.0, 0.0, 0.05, 0.05, 0.02, 0.04, 0.01, 0.02, 0.0, 0.0, 0.0, 0.0, 0.0, 0.0, 0.08, 0.08, 0.09, 0.01, 0.06, 0.13, 0.0, 0.01, 0.0, 0.01, 0.0, 0.04, 0.01, 0.02, 0.28, 0.29, 0.27, 0.0], "other_optical_frequencies_cm-1": [], "highest_polar_longitudinal_frequency_cm-1": 325}, "structure": {"cell": {"a": 7.675, "b": 13.308, "c": 7.675, "beta": 109.31}, "sites": [["In", "4a", 0, 0.0856, 0], ["Al", "4a", 0.0003, 0.253, 0.5006], ["Al", "4a", 0.0006, 0.4171, 1.0001], ["Sb", "4a", 0.1111, 0.4177, 0.3686], ["Sb", "4a", 0.1311, 0.2583, 0.8701], ["Sb", "4a", 0.1344, 0.0909, 0.3869]], "relaxed_in": "r²SCAN+rVV10", "starting_structure": "a calculated one from the Alexandria database"}, "ground_state": {"method": "r²SCAN+rVV10", "program": "dft", "energy_above_hull_meV_per_atom": 1, "magnetic_order": "none"}, "notes_on_the_results": {"notes": ["The least direct gap is only 1.33 eV in r²SCAN, whose gaps are usually too narrow, so the electronic permittivity and the figures that follow from it may be too large. In our tests r²SCAN's ε∞ was 7% above measurement in GaAs, but 29% in Cu₂O, whose band edge has d states.", "Of the 1.59 that the ions add to the mean permittivity, 0.29 comes from the vibration at 311 cm⁻¹ (kinetic energy 84% Al and 16% Sb), 0.28 from that at 309 cm⁻¹ (85% Al and 15% Sb) and 0.27 from that at 313 cm⁻¹ (82% Al and 18% Sb). The lowest vibration that adds 0.1 or more is at 179 cm⁻¹ (55% Sb and 45% In), and adds 0.13. The polar vibrations' mean frequency, weighted by what each adds and taken over inverse squares, is 176 cm⁻¹. That leaves out those under 67 cm⁻¹, which together add only 0.06.", "The lowest optical vibration's kinetic energy is 59% Sb and 35% In, and the highest one's 94% Al."]}, "run_times": {"this_property": ["r²SCAN+rVV10 finite-difference Γ-point phonons with their ground state (12 atoms, 4×4×4 k-mesh): 2.7 min on 16 vCPUs (AMD EPYC).", "r²SCAN DFPT permittivity and Born charges with their ground state (12 atoms, 4×4×4 k-mesh, 6×6×6 k-mesh for the density and further k-points of its own for the field's response): 3.2 min on 16 vCPUs (AMD EPYC).", "Together these used 94 vCPU-minutes."]}}